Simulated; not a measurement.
{"formula": "Y2Zn3Al", "space_group": "Cm", "property": "relaxed structure and formation energy", "method": {"name": "r²SCAN", "program": "dft", "known_error": "On alloys and other crystals with few anions or none in our tests, it missed measured formation enthalpies by 0.05 eV per atom and volumes by 1.5% on average. Its competing phases and elements may have used one too. Put on one zero, their energies agreed within 0.13 meV per atom in nine of ten, but about one magnetic run in fifty ended in another state."}, "notes": ["A learned potential took the relaxation's first steps, and DFT finished it. No distortion of lower symmetry was looked for, except any that an order of spins or orbitals brings, so the crystal may be unstable against one.", "The hull is built from a list of measured and predicted phases of these elements, in the same method. Most of those were relaxed by a learned potential and then loosely by DFT, which in a few left the potential's cell as it was.", "In our tests the cohesive energies of 22 transition metals missed by 0.4 eV per atom on average, and a compound carries its elements' errors in proportion.", "The states at the Fermi level are averaged over about 0.1 eV.", "A label such as Y1 counts that element's sites, in the structure's order.", "The formation energy is relative to hcp Y (ferromagnetic in r²SCAN, unlike the real metal; the moments lower that metal by about 40 meV per Y atom), hcp Zn and fcc Al."], "values": {"formation_energy_eV_per_atom": -0.488, "energy_above_hull_meV_per_atom": 0, "cohesive_energy_eV_per_atom": 3.2, "band_gap_eV": 0.0, "states_at_fermi_level_per_eV_per_atom": 0.46, "unenhanced_sommerfeld_coefficient_mJ_per_K2_per_mol_of_atoms": 1.09, "density_g_per_cm3": 5.54, "volume_Å3_per_atom": 20.03, "magnetic_order": "none", "dimensions_of_bonding": 3, "is_polar": true, "nearest_neighbours_Å": {"Zn–Zn": 2.56, "Zn–Al": 2.57, "Y–Zn": 3.03}, "neighbours": {"Y1": "9 Zn at 3.04 to 3.25 Å, 3 Al (1 at 3.13 and 2 at 3.23 Å) and 2 Y at 3.58 and 3.66 Å", "Y2": "9 Zn at 3.03 to 3.26 Å, 3 Al (2 at 3.06 and 1 at 3.14 Å) and 2 Y at 3.58 and 3.66 Å", "Zn1": "3 Zn (2 at 2.56 and 1 at 2.59 Å), 1 Al at 2.89 Å and 6 Y at 3.03 to 3.25 Å", "Zn2": "2 Al at 2.58 Å, 2 Zn at 2.59 and 2.88 Å and 6 Y at 3.04 to 3.23 Å", "Zn3": "3 Zn (2 at 2.56 and 1 at 2.88 Å), 1 Al at 2.57 Å and 6 Y at 3.07 to 3.26 Å", "Al": "4 Zn (1 at 2.57, 2 at 2.58 and 1 at 2.89 Å) and 6 Y at 3.06 to 3.23 Å"}, "lowest_mixture_of_other_formulas": [{"formula": "YZn2", "space_group": "Imma", "share_of_atoms": 0.5, "formation_energy_eV_per_atom": -0.453, "structure_is_by_analogy": true}, {"formula": "YZnAl", "space_group": "Pnma", "share_of_atoms": 0.5, "formation_energy_eV_per_atom": -0.52, "structure_is_by_analogy": true}], "energy_above_that_mixture_meV_per_atom": -1}, "structure": {"cell": {"a": 10.335, "b": 4.452, "c": 7.17, "beta": 133.23}, "sites": [["Y", "2a", 0, 0, 0], ["Y", "2a", 0.0679, 0, 0.5726], ["Zn", "2a", 0.3689, 0, 0.5714], ["Zn", "2a", 0.699, 0, 0.998], ["Zn", "2a", 0.7019, 0, 0.4033], ["Al", "2a", 0.3723, 0, 0.1721]], "relaxed_in": "r²SCAN", "before_relaxation": {"source": "a guess, made by putting other elements into another crystal's structure, and relaxing or resizing it with learned potentials", "space_group": "Cm", "cell": {"a": 10.367, "b": 4.455, "c": 7.177, "beta": 133.12}, "sites": [["Y", "2a", 0, 0, 0], ["Y", "2a", 0.0604, 0, 0.5648], ["Zn", "2a", 0.3626, 0, 0.5609], ["Zn", "2a", 0.6939, 0, 0.9819], ["Zn", "2a", 0.6964, 0, 0.4072], ["Al", "2a", 0.3651, 0, 0.1584]]}}, "notes_on_the_results": {"notes": ["Learned potentials relaxed some other structures of this formula and put them higher, and DFT didn't calculate them, so one may still be lower. The nearest is in space group Fmmm, and is estimated to lie about 10 meV per atom higher.", "The relaxed crystal is itself among the listed phases, one built by analogy with a form of Ca₂Zn₃Ga.", "No lower state came from starting with parallel or opposed spins."]}, "run_times": {"relaxation_and_ground_state": ["The learned potential PET-MAD, first guess at the structure, which DFT may not use (6 atoms): 12 s on 4 vCPUs (AMD EPYC).", "r²SCAN single point, 9 runs (6 atoms): from 16 s (75 k-points, spin-polarised) to 48 s (768 k-points) on 4 vCPUs, summing to 4.0 min.", "r²SCAN single point, 4 runs (12 atoms, spin-polarised, light settings): from 11 s to 16 s (both of those: 144 k-points) on 16 vCPUs (AMD EPYC), summing to 53 s.", "r²SCAN relaxation, 2 runs (6 atoms): 14 s (320 k-points, 5 steps) and 20 s (768 k-points, 4 steps) on 16 vCPUs (AMD EPYC).", "r²SCAN single point with band energies (6 atoms, 360 k-points, bands at 546 k-points): 18 s on 16 vCPUs (AMD EPYC).", "Together these used 45 vCPU-minutes."]}}